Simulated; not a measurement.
{"formula": "Rb2AgSrI5", "space_group": "Cmc2_1", "property": "relaxed structure and formation energy", "method": {"name": "r²SCAN+rVV10", "program": "our DFT code"}, "notes": ["A learned potential took the relaxation's first steps, and DFT finished it. No distortion of lower symmetry was looked for, except any that an order of spins or orbitals brings, so the crystal may be unstable against one.", "The values with spin–orbit coupling rest on a further run, with no atom moved. All the others leave it out. In our tests on six compounds, our DFT code and VASP differed by 0.01 eV per atom on average in the coupling's effect on the formation energy.", "The hull is built from a list of measured and predicted phases of these elements, in the same method. Most of those were relaxed by a learned potential and then loosely by DFT, which in a few left the potential's cell as it was.", "In our tests the cohesive energies of 22 transition metals missed by 0.4 eV per atom on average, and a compound carries its elements' errors in proportion.", "A label such as Rb1 counts that element's sites, in the structure's order.", "The formation energy is relative to bcc Rb, fcc Ag, fcc Sr (ferromagnetic in r²SCAN+rVV10, unlike the real metal; the moments lower that metal by about 8 meV per Sr atom) and solid I₂.", "Our list of phases has no other structure of this formula, so none was compared.", "r²SCAN+rVV10 puts Cu's and Ag's filled d levels too high, so such a compound's gap is typically 1 to 2 eV too narrow, and can close.", "With spin–orbit coupling a gap in r²SCAN+rVV10 is usually too narrow, so it needn't be nearer the real one than the gap without."], "caution": "Some of these results are doubtful; see the notes after them.", "values": {"formation_energy_eV_per_atom": -1.491, "energy_above_hull_meV_per_atom": 0, "cohesive_energy_eV_per_atom": 3.05, "band_gap_eV": 3.15, "gap_is_direct": true, "least_direct_gap_eV": 3.15, "density_g_per_cm3": 4.5, "volume_Å3_per_atom": 41.04, "magnetic_order": "none", "formation_energy_with_spin_orbit_eV_per_atom": -1.475, "band_gap_with_spin_orbit_eV": 2.97, "least_direct_gap_with_spin_orbit_eV": 2.97, "dimensions_of_bonding": 3, "is_polar": true, "nearest_neighbours_Å": {"Ag–I": 2.78, "Sr–I": 3.23, "Rb–I": 3.58}, "neighbours": {"Rb1 and Rb2": "8 I at 3.58 to 4.30 Å [more I from 4.91 Å]", "Ag": "4 I (1 at 2.78, 2 at 2.83 and 1 at 3.03 Å) [AgI₄ tetrahedron, angles 98 to 116°]", "Sr": "6 I at 3.23 to 3.32 Å [SrI₆ octahedron, angles 87 to 94°]", "I1": "2 Ag at 2.83 Å (116° apart), 1 Sr at 3.27 Å and 2 Rb at 4.04 and 4.30 Å", "I2": "2 Sr at 3.28 Å (94° apart) and 3 Rb (1 at 3.77 and 2 at 3.81 Å)", "I3": "1 Ag at 3.03 Å, 2 Sr at 3.32 Å and 3 Rb (2 at 3.90 and 1 at 3.91 Å)", "I4": "1 Sr at 3.23 Å and 4 Rb (2 at 3.63 and 2 at 3.65 Å)", "I5": "1 Ag at 2.78 Å and 4 Rb (2 at 3.58 and 2 at 3.59 Å)"}, "lowest_mixture_of_other_formulas": [{"formula": "Rb2AgI3", "space_group": "Pnma", "share_of_atoms": 0.5, "formation_energy_eV_per_atom": -1.249, "structure_is_from": "the Materials Project"}, {"formula": "RbSr2I5", "space_group": "P2_1/c", "share_of_atoms": 0.444, "formation_energy_eV_per_atom": -1.914, "structure_is_from": "the Materials Project"}, {"formula": "AgI", "space_group": "P6_3mc", "share_of_atoms": 0.056, "formation_energy_eV_per_atom": -0.269, "structure_is_from": "the Materials Project"}], "energy_above_that_mixture_meV_per_atom": -1}, "structure": {"cell": {"a": 4.799, "b": 20.66, "c": 14.9}, "sites": [["Rb", "4a", 0, 0.1168, 0], ["Rb", "4a", 0, 0.1191, 0.3573], ["Ag", "4a", 0, 0.4474, 0.2658], ["Sr", "4a", 0, 0.1958, 0.6698], ["I", "4a", 0, 0.0374, 0.6668], ["I", "4a", 0, 0.2985, 0.0201], ["I", "4a", 0, 0.3067, 0.3235], ["I", "4a", 0, 0.3519, 0.679], ["I", "4a", 0, 0.4967, 0.9351]], "relaxed_in": "r²SCAN+rVV10", "before_relaxation": {"source": "a calculated one from the Alexandria database", "space_group": "Cmc2_1", "cell": {"a": 4.868, "b": 21.6, "c": 15.466}, "sites": [["Rb", "4a", 0, 0.1132, 0], ["Rb", "4a", 0, 0.1199, 0.3543], ["Ag", "4a", 0, 0.4405, 0.2567], ["Sr", "4a", 0, 0.1992, 0.6632], ["I", "4a", 0, 0.0465, 0.6592], ["I", "4a", 0, 0.295, 0.0173], ["I", "4a", 0, 0.3058, 0.3118], ["I", "4a", 0, 0.3499, 0.6754], ["I", "4a", 0, 0.4994, 0.9177]]}}, "notes_on_the_results": {"notes": ["Through its 4 I, Ag shares edges with 2 Sr, and corners with 2 Ag (Ag–I–Ag 116°). Through its 6 I, Sr shares edges with 2 Ag and 2 Sr. That count leaves out Rb.", "No moments survive from a start with parallel spins.", "The band gap is direct, at Γ.", "Its band edges weren't searched for again with spin–orbit coupling, so its gap with that may be too wide."], "on_the_method": {"known_error": "On compounds with a large volume per atom in our tests, it missed measured formation enthalpies by 0.06 eV per atom and volumes by 1.7% on average. Its competing phases and elements may have used any of our builds. Put on one zero, their energies agreed within 0.13 meV per atom in nine of ten, but about one magnetic run in fifty ended in another state."}}, "run_times": {"relaxation_and_ground_state": ["The learned potential PET-MAD, first guess at the structure, which DFT may not use (18 atoms): 15 s on 4 vCPUs (AMD EPYC).", "Our DFT code, r²SCAN+rVV10 single point (18 atoms, 20 k-points, spin-polarised): 22 s on 16 vCPUs (Intel Xeon).", "Our DFT code, r²SCAN+rVV10 single point (18 atoms, 10 k-points): 28 s on 4 vCPUs (Intel Xeon).", "Our DFT code, r²SCAN+rVV10 relaxation, 2 runs (18 atoms): 30 s (81 k-points, 2 steps) and 40 s (20 k-points, 7 steps) on 16 vCPUs (Intel Xeon).", "Our DFT code, r²SCAN+rVV10 single point with band energies, 2 runs (18 atoms, 20 k-points): 28 s (bands at 9 k-points) and 34 s (bands at 26 k-points) on 16 vCPUs (Intel Xeon).", "Our DFT code, r²SCAN+rVV10+SOC single point with band energies (18 atoms, 10 k-points, bands at 9 k-points): 70 s on 16 vCPUs (Intel Xeon).", "Together these used 63 vCPU-minutes."]}}